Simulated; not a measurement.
{"formula": "C17H12BrN3O6", "space_group": "P-1", "property": "electric field gradients and quadrupole couplings", "method": {"name": "r²SCAN+rVV10", "program": "dft", "known_error": "In our tests on 74 crystals, 83 quadrupole couplings of various elements lay typically 10% from the measured ones, and within 25% four times in five, though small ones can be far off."}, "notes": ["The gradients are for atoms at rest. Vzz is the tensor's principal value of largest size. A coupling is the size of eQVzz/h, for the isotope's tabulated quadrupole moment Q (Stone, IAEA, INDC(NDS)-0833, 2021). A site's number counts its element's sites in the structure's order.", "Our tests had no ²H, and no ¹⁴N in a molecule. Where water or a CH₃, NH₃ or NH₄ group turns, a measured coupling is an average, and can be far smaller."], "caution": "Some of these results are doubtful; see the notes after them.", "structure": {"cell": {"a": 7.096, "b": 7.68, "c": 14.704, "alpha": 90.74, "beta": 93.64, "gamma": 97.25}, "sites": [["C", "2i", 0.0035, 0.1442, 0.1553], ["C", "2i", 0.0112, 0.3996, 0.2894], ["C", "2i", 0.0567, 0.8965, 0.7589], ["C", "2i", 0.0553, 0.7727, 0.6874], ["C", "2i", 0.0696, 0.3173, 0.139], ["C", "2i", 0.0769, 0.4476, 0.2054], ["C", "2i", 0.105, 0.8206, 0.5931], ["C", "2i", 0.3403, 0.0517, 0.4145], ["C", "2i", 0.3693, 0.2238, 0.4518], ["C", "2i", 0.3733, 0.0205, 0.3252], ["C", "2i", 0.423, 0.5536, 0.8372], ["C", "2i", 0.4319, 0.3619, 0.3984], ["C", "2i", 0.4391, 0.1596, 0.2689], ["C", "2i", 0.4532, 0.7247, 0.8755], ["C", "2i", 0.463, 0.5241, 0.7486], ["C", "2i", 0.4698, 0.3348, 0.3063], ["C", "2i", 0.4777, 0.1374, 0.1765], ["H", "2i", -0.0003, 0.0425, 0.1033], ["H", "2i", 0.0327, 0.7259, 0.5429], ["H", "2i", 0.0683, 0.9506, 0.5773], ["H", "2i", 0.1295, 0.5824, 0.192], ["H", "2i", 0.2583, 0.824, 0.5876], ["H", "2i", 0.2911, 0.9422, 0.456], ["H", "2i", 0.3402, 0.246, 0.5223], ["H", "2i", 0.3505, 0.8881, 0.2973], ["H", "2i", 0.3663, 0.4461, 0.8787], ["H", "2i", 0.4224, 0.7466, 0.9456], ["H", "2i", 0.4392, 0.3925, 0.7191], ["H", "2i", 0.4532, 0.4954, 0.4255], ["O", "2i", 0.0631, 0.1907, 0.7935], ["O", "2i", 0.1177, 0.461, 0.5939], ["O", "2i", 0.1355, 0.2454, 0.9927], ["O", "2i", 0.1511, 0.6584, 0.3592], ["O", "2i", 0.2006, 0.5173, 0.0379], ["O", "2i", 0.2404, 0.1186, 0.6883], ["N", "2i", 0.0155, 0.5426, 0.3571], ["N", "2i", 0.1242, 0.0826, 0.7454], ["N", "2i", 0.1397, 0.3631, 0.0498], ["Br", "2i", 0.4328, 0.9081, 0.122]], "relaxed_in": "r²SCAN+rVV10", "starting_structure": "a measured one from the Crystallography Open Database"}, "values": {"sites": {"C1": {"Vzz_1e21_V_per_m2": 3.76, "asymmetry": 0.3}, "C2": {"Vzz_1e21_V_per_m2": -2.52, "asymmetry": 0.92}, "C3": {"Vzz_1e21_V_per_m2": -2.51, "asymmetry": 0.91}, "C4": {"Vzz_1e21_V_per_m2": 3.63, "asymmetry": 0.22}, "C5": {"Vzz_1e21_V_per_m2": -2.71, "asymmetry": 0.73}, "C6": {"Vzz_1e21_V_per_m2": 3.81, "asymmetry": 0.32}, "C7": {"Vzz_1e21_V_per_m2": 1.7, "asymmetry": 0.44}, "C8": {"Vzz_1e21_V_per_m2": 3.09, "asymmetry": 0.14}, "C9": {"Vzz_1e21_V_per_m2": 3.11, "asymmetry": 0.14}, "C10": {"Vzz_1e21_V_per_m2": 3.06, "asymmetry": 0.3}, "C11": {"Vzz_1e21_V_per_m2": 3.15, "asymmetry": 0.24}, "C12": {"Vzz_1e21_V_per_m2": 2.88, "asymmetry": 0.29}, "C13": {"Vzz_1e21_V_per_m2": 2.31, "asymmetry": 0.39}, "C14": {"Vzz_1e21_V_per_m2": 2.68, "asymmetry": 0.16}, "C15": {"Vzz_1e21_V_per_m2": 3.09, "asymmetry": 0.22}, "C16": {"Vzz_1e21_V_per_m2": 2.77, "asymmetry": 0.25}, "C17": {"Vzz_1e21_V_per_m2": -3.42, "asymmetry": 0.75}, "H1": {"Vzz_1e21_V_per_m2": 2.77, "asymmetry": 0.03, "isotope": "2H", "quadrupole_coupling_size_MHz": 0.192, "highest_NQR_line_MHz": 0.145}, "H2": {"Vzz_1e21_V_per_m2": 2.76, "asymmetry": 0.07, "isotope": "2H", "quadrupole_coupling_size_MHz": 0.191, "highest_NQR_line_MHz": 0.146}, "H3": {"Vzz_1e21_V_per_m2": 2.81, "asymmetry": 0.06, "isotope": "2H", "quadrupole_coupling_size_MHz": 0.194, "highest_NQR_line_MHz": 0.149}, "H4": {"Vzz_1e21_V_per_m2": 2.8, "asymmetry": 0.04, "isotope": "2H", "quadrupole_coupling_size_MHz": 0.194, "highest_NQR_line_MHz": 0.147}, "H5": {"Vzz_1e21_V_per_m2": 2.75, "asymmetry": 0.05, "isotope": "2H", "quadrupole_coupling_size_MHz": 0.19, "highest_NQR_line_MHz": 0.145}, "H6": {"Vzz_1e21_V_per_m2": 2.93, "asymmetry": 0.05, "isotope": "2H", "quadrupole_coupling_size_MHz": 0.202, "highest_NQR_line_MHz": 0.154}, "H7": {"Vzz_1e21_V_per_m2": 2.83, "asymmetry": 0.06, "isotope": "2H", "quadrupole_coupling_size_MHz": 0.196, "highest_NQR_line_MHz": 0.15}, "H8": {"Vzz_1e21_V_per_m2": 2.87, "asymmetry": 0.06, "isotope": "2H", "quadrupole_coupling_size_MHz": 0.198, "highest_NQR_line_MHz": 0.152}, "H9": {"Vzz_1e21_V_per_m2": 2.82, "asymmetry": 0.05, "isotope": "2H", "quadrupole_coupling_size_MHz": 0.195, "highest_NQR_line_MHz": 0.149}, "H10": {"Vzz_1e21_V_per_m2": 2.89, "asymmetry": 0.06, "isotope": "2H", "quadrupole_coupling_size_MHz": 0.2, "highest_NQR_line_MHz": 0.153}, "H11": {"Vzz_1e21_V_per_m2": 2.82, "asymmetry": 0.07, "isotope": "2H", "quadrupole_coupling_size_MHz": 0.195, "highest_NQR_line_MHz": 0.15}, "H12": {"Vzz_1e21_V_per_m2": 2.88, "asymmetry": 0.07, "isotope": "2H", "quadrupole_coupling_size_MHz": 0.199, "highest_NQR_line_MHz": 0.153}, "O1": {"Vzz_1e21_V_per_m2": -22.2, "asymmetry": 0.63, "isotope": "17O", "quadrupole_coupling_size_MHz": 13.7, "highest_NQR_line_MHz": 3.86}, "O2": {"Vzz_1e21_V_per_m2": -22.6, "asymmetry": 0.59, "isotope": "17O", "quadrupole_coupling_size_MHz": 14.0, "highest_NQR_line_MHz": 3.96}, "O3": {"Vzz_1e21_V_per_m2": -22.5, "asymmetry": 0.61, "isotope": "17O", "quadrupole_coupling_size_MHz": 13.9, "highest_NQR_line_MHz": 3.92}, "O4": {"Vzz_1e21_V_per_m2": -22.2, "asymmetry": 0.63, "isotope": "17O", "quadrupole_coupling_size_MHz": 13.7, "highest_NQR_line_MHz": 3.86}, "O5": {"Vzz_1e21_V_per_m2": -22.2, "asymmetry": 0.68, "isotope": "17O", "quadrupole_coupling_size_MHz": 13.7, "highest_NQR_line_MHz": 3.83}, "O6": {"Vzz_1e21_V_per_m2": -22.7, "asymmetry": 0.61, "isotope": "17O", "quadrupole_coupling_size_MHz": 14.1, "highest_NQR_line_MHz": 3.97}, "N1": {"Vzz_1e21_V_per_m2": -2.02, "asymmetry": 0.27, "isotope": "14N", "quadrupole_coupling_size_MHz": 0.997, "highest_NQR_line_MHz": 0.816}, "N2": {"Vzz_1e21_V_per_m2": -1.95, "asymmetry": 0.21, "isotope": "14N", "quadrupole_coupling_size_MHz": 0.965, "highest_NQR_line_MHz": 0.774}, "N3": {"Vzz_1e21_V_per_m2": -2.06, "asymmetry": 0.06, "isotope": "14N", "quadrupole_coupling_size_MHz": 1.02, "highest_NQR_line_MHz": 0.778}, "Br": {"Vzz_1e21_V_per_m2": 73.9, "asymmetry": 0.14, "Vzz_axis": "towards a neighbouring C", "isotope": "79Br", "quadrupole_coupling_size_MHz": 552, "highest_NQR_line_MHz": 277}}}, "ground_state": {"method": "r²SCAN+rVV10", "program": "dft", "energy_above_hull_meV_per_atom": 497, "magnetic_order": "none"}, "notes_on_the_results": {"notes": ["By Löwdin's projections, Br's p orbital along the axis of Vzz holds 1.21 electrons, and the two across it 1.94 each on average. These counts move charge from anions to cations, so they compare only between sites with like neighbours, and to about 0.03 electron. In our tests such counts followed large changes of a gradient, but not always those of about 10%.", "Where the asymmetry is near 1, Vzz's sign and axis say little.", "The remaining notes are on the crystal's structure and ground state.", "In our tests on crystals of molecules, so narrow a gap in r²SCAN+rVV10 was typically 25 to 40% narrower than HSE06's, which may itself be too narrow."]}, "run_times": {"this_property": ["r²SCAN+rVV10 single point with electric field gradients (78 atoms, 60 k-points): 34 s on 16 vCPUs (AMD EPYC).", "r²SCAN+rVV10 single point (78 atoms, 60 k-points): 79 s on 16 vCPUs (Intel Xeon).", "Together these used 30 vCPU-minutes."]}}